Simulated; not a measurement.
{"formula": "C8H6N2O3S", "space_group": "P2_12_12_1", "property": "electric field gradients and quadrupole couplings", "method": {"name": "r²SCAN+rVV10", "program": "dft", "known_error": "In our tests on 74 crystals, 83 quadrupole couplings of various elements lay typically 10% from the measured ones, and within 25% four times in five, though small ones can be far off."}, "notes": ["The gradients are for atoms at rest. Vzz is the tensor's principal value of largest size. A coupling is the size of eQVzz/h, for the isotope's tabulated quadrupole moment Q (Stone, IAEA, INDC(NDS)-0833, 2021). A site's number counts its element's sites in the structure's order.", "Our tests had no ²H, and no ¹⁴N in a molecule. Where water or a CH₃, NH₃ or NH₄ group turns, a measured coupling is an average, and can be far smaller.", "The remaining notes are on the crystal's structure and ground state.", "In a crystal of molecules, the gap in r²SCAN+rVV10 was typically 35 to 45% narrower than by G₀W₀ in our tests."], "caution": "Some of these results are doubtful; see the notes after them.", "structure": {"cell": {"a": 5.232, "b": 10.622, "c": 14.768}, "sites": [["C", "4a", 0.0528, 0.1515, 0.0461], ["C", "4a", 0.0917, 0.1009, 0.9603], ["C", "4a", 0.0665, 0.5056, 0.571], ["C", "4a", 0.0801, 0.6772, 0.8066], ["C", "4a", 0.1426, 0.6067, 0.3986], ["C", "4a", 0.1922, 0.3496, 0.2561], ["C", "4a", 0.1991, 0.4895, 0.9285], ["C", "4a", 0.2385, 0.5379, 0.0155], ["H", "4a", 0.0681, 0.2167, 0.7369], ["H", "4a", 0.0429, 0.4662, 0.6383], ["H", "4a", 0.1193, 0.7418, 0.8623], ["H", "4a", 0.1725, 0.6453, 0.3315], ["H", "4a", 0.1752, 0.2262, 0.0712], ["H", "4a", 0.2441, 0.1344, 0.917], ["O", "4a", 0.0503, 0.935, 0.72], ["O", "4a", 0.0945, 0.6682, 0.1296], ["O", "4a", 0.0932, 0.1771, 0.5008], ["N", "4a", -0.0112, 0.8745, 0.2849], ["N", "4a", 0.0705, 0.6344, 0.0511], ["S", "4a", 0.0641, 0.0304, 0.6466]], "relaxed_in": "r²SCAN+rVV10", "starting_structure": "a measured one from the Crystallography Open Database"}, "values": {"sites": {"C1": {"Vzz_1e21_V_per_m2": 3.64, "asymmetry": 0.08}, "C2": {"Vzz_1e21_V_per_m2": 3.39, "asymmetry": 0.14}, "C3": {"Vzz_1e21_V_per_m2": 3.73, "asymmetry": 0.36}, "C4": {"Vzz_1e21_V_per_m2": 2.31, "asymmetry": 0.87}, "C5": {"Vzz_1e21_V_per_m2": 3.25, "asymmetry": 0.32}, "C6": {"Vzz_1e21_V_per_m2": -3.63, "asymmetry": 0.11}, "C7": {"Vzz_1e21_V_per_m2": -2.13, "asymmetry": 0.83}, "C8": {"Vzz_1e21_V_per_m2": -2.72, "asymmetry": 0.76}, "H1": {"Vzz_1e21_V_per_m2": 2.69, "asymmetry": 0.04, "isotope": "2H", "quadrupole_coupling_size_MHz": 0.186, "highest_NQR_line_MHz": 0.142}, "H2": {"Vzz_1e21_V_per_m2": 2.65, "asymmetry": 0.03, "isotope": "2H", "quadrupole_coupling_size_MHz": 0.183, "highest_NQR_line_MHz": 0.139}, "H3": {"Vzz_1e21_V_per_m2": 2.71, "asymmetry": 0.02, "isotope": "2H", "quadrupole_coupling_size_MHz": 0.187, "highest_NQR_line_MHz": 0.141}, "H4": {"Vzz_1e21_V_per_m2": 2.8, "asymmetry": 0.04, "isotope": "2H", "quadrupole_coupling_size_MHz": 0.193, "highest_NQR_line_MHz": 0.147}, "H5": {"Vzz_1e21_V_per_m2": 2.82, "asymmetry": 0.04, "isotope": "2H", "quadrupole_coupling_size_MHz": 0.195, "highest_NQR_line_MHz": 0.148}, "H6": {"Vzz_1e21_V_per_m2": 2.77, "asymmetry": 0.04, "isotope": "2H", "quadrupole_coupling_size_MHz": 0.192, "highest_NQR_line_MHz": 0.146}, "O1": {"Vzz_1e21_V_per_m2": 14.9, "asymmetry": 0.3, "isotope": "17O", "quadrupole_coupling_size_MHz": 9.23, "highest_NQR_line_MHz": 2.72}, "O2": {"Vzz_1e21_V_per_m2": -22.3, "asymmetry": 0.63, "isotope": "17O", "quadrupole_coupling_size_MHz": 13.8, "highest_NQR_line_MHz": 3.88}, "O3": {"Vzz_1e21_V_per_m2": -20.8, "asymmetry": 0.78, "isotope": "17O", "quadrupole_coupling_size_MHz": 12.9, "highest_NQR_line_MHz": 3.54}, "N1": {"Vzz_1e21_V_per_m2": -7.89, "asymmetry": 0.11, "Vzz_axis": "towards a neighbouring C", "isotope": "14N", "quadrupole_coupling_size_MHz": 3.9, "highest_NQR_line_MHz": 3.03}, "N2": {"Vzz_1e21_V_per_m2": -2.31, "asymmetry": 0.21, "Vzz_axis": "at 59° to its shortest bond (to O)", "isotope": "14N", "quadrupole_coupling_size_MHz": 1.14, "highest_NQR_line_MHz": 0.917}, "S": {"Vzz_1e21_V_per_m2": -18.6, "asymmetry": 0.12, "isotope": "33S", "quadrupole_coupling_size_MHz": 31.1, "highest_NQR_line_MHz": 15.6}}}, "ground_state": {"method": "r²SCAN+rVV10", "program": "dft", "energy_above_hull_meV_per_atom": 471, "magnetic_order": "none"}, "notes_on_the_results": {"notes": ["By Löwdin's projections, N1's p orbital along the axis of Vzz holds 1.49 electrons, and the two across it 1.12 each on average; N2's p orbital along the axis of Vzz holds 1.13 electrons, and the two across it 1.06 each on average. These counts move charge from anions to cations, so they compare only between sites with like neighbours, and to about 0.03 electron. In our tests such counts followed large changes of a gradient, but not always those of about 10%.", "Where the asymmetry is near 1, Vzz's sign and axis say little.", "The remaining notes are on the crystal's structure and ground state.", "Its volume ends 7% smaller than in the measured structure from which it began. The calculation leaves out thermal and zero-point expansion."]}, "run_times": {"this_property": ["r²SCAN+rVV10 single point with electric field gradients (80 atoms, 48 k-points): 65 s on 16 vCPUs (Intel Xeon).", "r²SCAN+rVV10 single point (80 atoms, 48 k-points): 34 s on 16 vCPUs (AMD EPYC).", "Together these used 26 vCPU-minutes."]}}